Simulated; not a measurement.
{"material": "amorphous SiO₂/largely crystalline HfO₂ with an oxide layer of 50% Ge and 50% Tl", "family": "dipole layers between amorphous silica and largely crystalline hafnia", "design": {"dopant": "Tl", "codopant": "Ge", "share": 50}, "added_cations_1e14_per_cm2": {"Ge": 3.63, "Tl": 3.63}, "method": "Learned potentials made this structure. NEP89 quenched the two films, and PET-MAD relaxed them, and then, with every mass set to 25 u, melted the middle of the stack at 5000 K, held it at 3200 K for 4.5 ps, cooled it to 1400 K in 9 ps and then to 100 K, and relaxed it. r²SCAN at 500 eV (PAW, Γ point, dipole correction) then relaxed it for up to 12 steps, towards 0.12 eV/Å. Atoms tagged 0 stayed where the potentials put them, and those tagged 2 moved as one body. The undoped stacks' and crystalline oxides' values were calculated beforehand in the DFT code, with the same PAW files. A threshold shift is the vacuum step of a blank, which is the same stack with a layer of HfO₂, less this stack's.", "check_against_measurements": "This method missed its check: for six elements, differences between mean shifts were 0.32 V off, where 0.25 was allowed and predicting no change gives 0.44. That supports a large change's direction, and not its size. The other quantities are unchecked. No measured shift was compared for Ge. No measured shift was compared for Tl.", "limits": "There is no silicon channel, gate metal or fixed charge, and the layer was put at the interface by hand. The potentials have no explicit long-range electrostatics. PET-MAD's energies favour large dipoles more than r²SCAN's do, so it probably exaggerates differences between layers. The slab's free faces can set its gap. The melt's height is fixed by an assumed volume for each oxide, which the added thickness mostly repeats.", "note": "This is one small glass. Its step scatters from glass to glass by 0.6 to 1.2 V, depending on the layer, so only the mean of many is a prediction. A state's shares are as the DFT code divides it among the atoms, and another division would give other shares.", "zero_of_the_shifts": "The blank only adds HfO₂ to HfO₂, which should shift nothing, yet its vacuum step lies 0.26 ± 0.05 V from that of the stack with no layer, for an unknown cause. So the zero of these shifts is unsure by about that much, and those from the blank were mostly more negative than the measured ones.", "threshold_shift_of_all_cells_V": {"mean": -0.809, "standard_error": 0.084, "cells": 128, "mean_from_the_stack_with_no_layer": -0.544}, "r2SCAN": {"vacuum_step_hafnia_less_silica_eV": -1.625, "slab_gap_eV": 3.829, "highest_filled_state_shares": {"Si": 0.03, "O": 0.62, "Hf": 0.01, "Tl": 0.35, "Ge": 0.0}, "lowest_empty_state_shares": {"Si": 0.0, "O": 0.41, "Hf": 0.56, "Tl": 0.02, "Ge": 0.01}, "threshold_shift_V": -0.069, "largest_force_left_eV_per_angstrom": 0.104, "dopants": {"Ge": {"effective_coordination_number": 3.98, "oxygen_bond_angstrom": 1.745, "share_of_its_oxygens_on_Si": 0.27, "share_of_its_oxygens_on_Hf": 0.67}, "Tl": {"effective_coordination_number": 2.48, "oxygen_bond_angstrom": 2.561, "share_of_its_oxygens_on_Si": 0.44, "share_of_its_oxygens_on_Hf": 0.67}}, "Si_O_Si_bridges": 42, "oxygens_on_one_Si": 12, "O_O_bonds": 0}, "structure_from_the_learned_potentials": {"cell_angstrom": [10.5, 10.5, 29.0], "elements": "Si O O O O O Si O O O O O Si Si O Si O O O Si O O O Si O Si Si Si O O Si Si O Si Si Si O O O Si Si O Si O O Si O O O O O Si O Si O O O O Si O Si O Si O O O O O O O O O O O O O O O Hf Hf O O O O O Hf Hf Hf Hf O O O O O O O Hf O Hf Hf O Hf O Hf Hf O O O O O Hf O O O O O O Hf O O O Hf O O Hf Hf O Hf O O Hf O Hf Hf O Hf O O O O O O Hf Hf O Tl O Ge O Tl O Ge O O O Tl O Ge O O Tl Ge", "tags": "110111110011111110000100100001110110001000001000001010101010001011100111111222121221212111212211212222212221112112122112121111122212212211122211111111111111111111", "positions_angstrom": [[10.249, 1.434, 11.691], [2.238, 5.728, 10.424], [5.498, 1.942, 7.673], [6.038, 5.788, 13.661], [9.177, 0.303, 12.189], [3.621, 7.868, 9.859], [2.518, 6.818, 9.3], [2.244, 2.518, 13.945], [8.62, 5.064, 6.574], [3.021, 6.167, 7.88], [3.837, 1.572, 12.21], [10.24, 4.896, 10.693], [5.039, 8.355, 10.465], [6.656, 3.105, 11.498], [1.115, 5.602, 12.834], [8.646, 4.997, 10.504], [5.584, 7.214, 11.479], [2.45, 4.68, 5.671], [6.457, 4.384, 7.902], [3.416, 8.642, 6.134], [3.221, 0.674, 7.313], [8.3, 5.763, 9.112], [1.993, 8.897, 6.93], [6.089, 3.212, 6.851], [1.486, 8.838, 16.453], [8.752, 9.887, 7.196], [2.376, 6.126, 6.365], [6.188, 8.374, 7.685], [5.011, 3.895, 5.848], [3.763, 1.326, 9.702], [1.223, 4.914, 11.41], [4.664, 0.939, 10.991], [9.232, 0.253, 5.896], [7.979, 9.09, 15.319], [0.483, 9.278, 15.247], [0.744, 7.982, 7.457], [3.233, 3.182, 7.666], [9.786, 8.64, 7.368], [1.114, 7.607, 8.996], [7.53, 5.58, 7.689], [8.826, 3.444, 6.475], [0.48, 1.343, 7.514], [0.002, 1.269, 5.954], [3.533, 9.895, 5.104], [5.714, 4.457, 11.481], [3.462, 3.5, 6.067], [7.404, 2.807, 6.003], [4.726, 8.61, 7.068], [8.807, 0.345, 8.515], [3.287, 2.171, 5.16], [7.902, 5.885, 11.695], [3.953, 1.818, 8.215], [1.3, 0.977, 11.959], [2.821, 0.724, 5.707], [1.946, 3.447, 11.464], [9.991, 2.781, 5.547], [6.033, 1.772, 10.81], [9.069, 2.975, 8.017], [6.293, 5.872, 12.078], [6.768, 6.92, 7.267], [9.789, 1.638, 8.574], [0.836, 6.633, 6.527], [2.337, 2.171, 12.357], [7.237, 9.408, 7.022], [4.867, 9.832, 11.141], [10.223, 1.802, 10.105], [9.828, 2.59, 12.764], [3.229, 7.18, 5.453], [1.272, 0.677, 5.193], [0.754, 0.362, 14.911], [7.961, 3.524, 10.617], [6.134, 8.527, 9.284], [0.666, 8.868, 19.275], [8.914, 5.414, 20.233], [9.373, 2.004, 20.167], [10.047, 5.437, 23.847], [1.99, 5.443, 23.886], [7.558, 3.695, 22.078], [8.348, 1.448, 13.732], [0.842, 0.188, 23.467], [8.942, 1.91, 15.561], [10.084, 3.687, 21.889], [1.991, 8.937, 23.886], [3.414, 7.189, 18.189], [4.792, 5.449, 23.828], [2.409, 8.882, 18.17], [3.422, 8.942, 22.351], [10.394, 3.931, 19.8], [4.679, 3.698, 19.728], [5.648, 1.598, 18.71], [4.793, 1.948, 23.829], [0.561, 8.332, 13.98], [10.084, 7.189, 21.89], [4.833, 7.194, 21.869], [0.892, 5.681, 19.443], [5.537, 1.398, 15.88], [8.675, 5.445, 22.374], [8.797, 8.907, 20.244], [8.674, 1.945, 22.374], [0.842, 7.19, 23.468], [7.56, 7.197, 22.078], [6.083, 0.197, 23.461], [4.792, 8.946, 23.825], [5.078, 9.912, 15.802], [0.844, 3.689, 23.468], [2.304, 0.189, 22.068], [4.832, 3.692, 21.873], [9.461, 9.353, 15.855], [5.1, 7.963, 15.172], [3.835, 5.448, 20.222], [6.084, 3.696, 23.461], [6.415, 6.898, 18.802], [6.993, 9.124, 16.651], [7.232, 5.447, 23.891], [2.458, 0.376, 18.932], [2.306, 3.692, 22.071], [10.047, 8.945, 23.846], [9.926, 0.089, 19.698], [8.351, 0.166, 18.415], [1.994, 1.938, 23.886], [3.485, 10.401, 14.725], [6.084, 7.197, 23.458], [8.857, 7.108, 18.198], [3.752, 1.986, 20.346], [4.698, 7.263, 19.721], [7.486, 8.684, 18.59], [3.467, 8.899, 20.196], [3.424, 1.942, 22.354], [7.235, 1.948, 23.896], [7.556, 0.198, 22.079], [7.6, 5.241, 18.176], [7.232, 8.948, 23.892], [3.422, 5.444, 22.354], [4.522, 0.211, 19.64], [2.304, 7.192, 22.066], [8.674, 8.948, 22.372], [1.643, 3.192, 18.998], [4.37, 3.694, 17.676], [7.319, 10.247, 14.396], [4.831, 0.195, 21.872], [10.052, 1.939, 23.842], [10.082, 0.185, 21.887], [10.13, 7.116, 19.752], [8.745, 2.004, 17.452], [7.008, 2.673, 13.014], [2.737, 7.466, 13.334], [0.132, 1.121, 17.958], [1.777, 1.739, 18.09], [6.478, 4.333, 19.512], [9.773, 8.282, 11.883], [5.945, 9.202, 19.715], [2.302, 1.137, 15.012], [6.805, 5.768, 16.398], [4.264, 9.799, 17.594], [7.862, 7.641, 14.6], [10.014, 4.801, 14.39], [2.528, 1.968, 16.548], [5.559, 2.505, 17.178], [7.146, 3.254, 17.193], [9.373, 3.881, 18.06], [2.319, 5.196, 17.049], [6.372, 6.768, 15.068]]}, "structure_after_r2SCAN": {"cell_angstrom": [10.5, 10.5, 29.0], "elements": "Si O O O O O Si O O O O O Si Si O Si O O O Si O O O Si O Si Si Si O O Si Si O Si Si Si O O O Si Si O Si O O Si O O O O O Si O Si O O O O Si O Si O Si O O O O O O O O O O O O O O O Hf Hf O O O O O Hf Hf Hf Hf O O O O O O O Hf O Hf Hf O Hf O Hf Hf O O O O O Hf O O O O O O Hf O O O Hf O O Hf Hf O Hf O O Hf O Hf Hf O Hf O O O O O O Hf Hf O Tl O Ge O Tl O Ge O O O Tl O Ge O O Tl Ge", "tags": "110111110011111110000100100001110110001000001000001010101010001011100111111222121221212111212211212222212221112112122112121111122212212211122211111111111111111111", "positions_angstrom": [[10.267, 1.529, 11.718], [2.286, 5.772, 10.422], [5.498, 1.942, 7.673], [6.163, 6.01, 13.75], [9.222, 0.422, 12.312], [3.644, 7.914, 9.868], [2.548, 6.857, 9.295], [2.272, 2.683, 13.952], [8.62, 5.064, 6.574], [3.021, 6.167, 7.88], [3.84, 1.652, 12.231], [10.262, 4.99, 10.681], [5.057, 8.428, 10.476], [6.676, 3.222, 11.577], [1.117, 5.768, 12.804], [8.664, 5.09, 10.524], [5.608, 7.327, 11.533], [2.45, 4.68, 5.671], [6.457, 4.384, 7.902], [3.416, 8.642, 6.134], [3.221, 0.674, 7.313], [8.293, 5.799, 9.111], [1.993, 8.897, 6.93], [6.089, 3.212, 6.851], [1.537, 9.133, 16.593], [8.752, 9.887, 7.196], [2.376, 6.126, 6.365], [6.188, 8.374, 7.685], [5.011, 3.895, 5.848], [3.791, 1.366, 9.716], [1.239, 5.013, 11.411], [4.685, 1.026, 11.02], [9.232, 0.253, 5.896], [8.024, 9.354, 15.46], [0.52, 9.498, 15.377], [0.744, 7.982, 7.457], [3.233, 3.182, 7.666], [9.786, 8.64, 7.368], [1.133, 7.627, 8.997], [7.53, 5.58, 7.689], [8.826, 3.444, 6.475], [0.48, 1.343, 7.514], [0.002, 1.269, 5.954], [3.533, 9.895, 5.104], [5.751, 4.588, 11.604], [3.462, 3.5, 6.067], [7.404, 2.807, 6.003], [4.726, 8.61, 7.068], [8.807, 0.345, 8.515], [3.287, 2.171, 5.16], [7.949, 6.012, 11.714], [3.953, 1.818, 8.215], [1.319, 1.078, 11.99], [2.821, 0.724, 5.707], [1.954, 3.547, 11.488], [9.991, 2.781, 5.547], [6.037, 1.897, 10.886], [9.069, 2.975, 8.017], [6.351, 6.014, 12.15], [6.768, 6.92, 7.267], [9.789, 1.638, 8.574], [0.836, 6.633, 6.527], [2.35, 2.274, 12.381], [7.237, 9.408, 7.022], [4.901, 9.913, 11.145], [10.212, 1.813, 10.113], [9.882, 2.744, 12.745], [3.229, 7.18, 5.453], [1.272, 0.677, 5.193], [0.759, 0.576, 14.97], [7.969, 3.63, 10.675], [6.138, 8.551, 9.282], [0.698, 9.257, 19.412], [8.944, 5.797, 20.373], [9.406, 2.382, 20.3], [10.087, 5.828, 23.987], [2.03, 5.834, 24.026], [7.598, 4.086, 22.218], [8.464, 1.671, 13.829], [0.882, 0.579, 23.606], [9.0, 2.237, 15.658], [10.124, 4.078, 22.029], [2.031, 9.328, 24.026], [3.434, 7.552, 18.35], [4.832, 5.84, 23.968], [2.45, 9.25, 18.309], [3.462, 9.333, 22.491], [10.413, 4.31, 19.922], [4.698, 4.071, 19.857], [5.69, 1.946, 18.845], [4.833, 2.339, 23.969], [0.6, 8.492, 14.153], [10.124, 7.58, 22.03], [4.873, 7.585, 22.009], [0.908, 6.062, 19.568], [5.581, 1.678, 16.044], [8.715, 5.836, 22.514], [8.821, 9.287, 20.381], [8.715, 2.336, 22.513], [0.882, 7.581, 23.608], [7.6, 7.588, 22.218], [6.123, 0.588, 23.601], [4.832, 9.337, 23.965], [5.114, 10.206, 15.929], [0.884, 4.08, 23.608], [2.344, 0.58, 22.208], [4.872, 4.083, 22.013], [9.508, 9.589, 16.003], [5.158, 8.256, 15.234], [3.884, 5.827, 20.363], [6.125, 4.087, 23.601], [6.453, 7.253, 18.963], [7.027, 9.399, 16.78], [7.272, 5.838, 24.031], [2.518, 0.77, 19.023], [2.347, 4.083, 22.211], [10.087, 9.336, 23.985], [9.942, 0.471, 19.815], [8.379, 0.528, 18.522], [2.034, 2.329, 24.026], [3.502, 10.658, 14.879], [6.125, 7.588, 23.598], [8.886, 7.474, 18.337], [3.784, 2.364, 20.484], [4.732, 7.646, 19.863], [7.514, 9.04, 18.731], [3.493, 9.286, 20.333], [3.464, 2.332, 22.494], [7.275, 2.339, 24.036], [7.596, 0.589, 22.219], [7.617, 5.599, 18.303], [7.272, 9.339, 24.032], [3.463, 5.835, 22.493], [4.559, 0.589, 19.782], [2.344, 7.583, 22.206], [8.714, 9.338, 22.512], [1.659, 3.57, 19.086], [4.374, 4.013, 17.799], [7.394, 10.522, 14.538], [4.871, 0.586, 22.012], [10.092, 2.33, 23.982], [10.123, 0.576, 22.027], [10.161, 7.502, 19.888], [8.768, 2.362, 17.544], [7.062, 2.808, 13.09], [2.779, 7.61, 13.47], [0.157, 1.485, 18.083], [1.803, 2.114, 18.18], [6.505, 4.664, 19.62], [9.896, 8.419, 11.982], [5.972, 9.564, 19.849], [2.296, 1.379, 15.102], [6.8, 6.096, 16.528], [4.305, 10.127, 17.718], [7.917, 7.912, 14.728], [9.958, 5.16, 14.366], [2.473, 2.305, 16.592], [5.582, 2.837, 17.305], [7.163, 3.596, 17.297], [9.387, 4.244, 18.185], [2.361, 5.581, 17.168], [6.415, 7.045, 15.145]]}, "run_times": ["melt and quench of 2 cells with the learned potential PET-MAD, 64 runs (162 atoms): 2,270 to 5,699 s each on 4 vCPUs (AMD EPYC, Intel Xeon).", "r²SCAN relaxation, 128 runs (162 atoms): 89 to 699 s each on 16 vCPUs (AMD EPYC, Intel Xeon).", "HSE06 single point, 4 runs (162 atoms): 408 to 1,136 s each on 16 vCPUs (AMD EPYC, Intel Xeon)."]}